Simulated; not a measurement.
{"formula": "HfMn8Al3", "space_group": "P3m1", "property": "electric field gradients and quadrupole couplings", "method": {"name": "r²SCAN", "program": "dft", "known_error": "In our tests on 74 crystals, none a known magnet or with a U, 83 quadrupole couplings lay typically 10% from the measured ones, but small ones can be far off, and in four salts with nearly degenerate d orbitals Fe's Mössbauer splittings were mostly 1.6 to 3 times too large."}, "notes": ["The gradients are for atoms at rest. Vzz is the tensor's principal value of largest size. A coupling is the size of eQVzz/h, for the isotope's tabulated quadrupole moment Q (Stone, IAEA, INDC(NDS)-0833, 2021). A site's number counts its element's sites in the structure's order.", "Spin–orbit coupling is left out, which can move the gradients at and beside Hf. In our tests it moved some heavy elements' by next to nothing, and Bi's in Bi₂Se₃ by over half.", "The remaining notes are on the crystal's structure and ground state.", "r²SCAN can give a metal moments that are too large, or that the real one lacks, and can choose the wrong order.", "r²SCAN's large moments on Mn made several metals' volumes over 5% too large in our tests."], "caution": "Some of these results are doubtful; see the notes after them.", "structure": {"cell": {"a": 5.021, "c": 7.89}, "sites": [["Hf", "1a", 0, 0, 0], ["Mn", "1b", "1/3", "2/3", 0.0799], ["Mn", "1b", "1/3", "2/3", 0.5759], ["Mn", "3d", 0.1597, 0.8403, 0.3297], ["Mn", "3d", 0.5059, 0.4941, 0.8204], ["Al", "1a", 0, 0, 0.639], ["Al", "1c", "2/3", "1/3", 0.1423], ["Al", "1c", "2/3", "1/3", 0.5095]], "relaxed_in": "r²SCAN", "starting_structure": "a calculated one from the Alexandria database"}, "values": {"sites": {"Hf": {"Vzz_1e21_V_per_m2": -11.2, "asymmetry": 0.26, "isotope": "177Hf", "quadrupole_coupling_size_MHz": 917, "highest_NQR_line_MHz": 195}, "Mn1": {"Vzz_1e21_V_per_m2": -5.48, "asymmetry": 0.11, "isotope": "55Mn", "quadrupole_coupling_size_MHz": 43.7, "highest_NQR_line_MHz": 13.1}, "Mn2": {"Vzz_1e21_V_per_m2": -4.84, "asymmetry": 0.04, "isotope": "55Mn", "quadrupole_coupling_size_MHz": 38.6, "highest_NQR_line_MHz": 11.6}, "Mn3": {"Vzz_1e21_V_per_m2": -6.38, "asymmetry": 0.11, "isotope": "55Mn", "quadrupole_coupling_size_MHz": 50.9, "highest_NQR_line_MHz": 15.2}, "Mn4": {"Vzz_1e21_V_per_m2": 5.17, "asymmetry": 0.85, "isotope": "55Mn", "quadrupole_coupling_size_MHz": 41.2, "highest_NQR_line_MHz": 11.2}, "Al1": {"Vzz_1e21_V_per_m2": -1.87, "asymmetry": 0.18, "Vzz_axis": "along c (towards a neighbouring Hf)", "isotope": "27Al", "quadrupole_coupling_size_MHz": 6.62, "highest_NQR_line_MHz": 1.97}, "Al2": {"Vzz_1e21_V_per_m2": -0.61, "asymmetry": 0.18, "Vzz_axis": "at 70° to its shortest bond (to Mn)", "isotope": "27Al", "quadrupole_coupling_size_MHz": 2.15, "highest_NQR_line_MHz": 0.641}, "Al3": {"Vzz_1e21_V_per_m2": -0.93, "asymmetry": 0.45, "Vzz_axis": "along c (towards a neighbouring Al)", "isotope": "27Al", "quadrupole_coupling_size_MHz": 3.29, "highest_NQR_line_MHz": 0.953}}}, "ground_state": {"method": "r²SCAN", "program": "dft", "energy_above_hull_meV_per_atom": 121, "magnetic_order": "antiferromagnetic"}, "notes_on_the_results": {"notes": ["By Löwdin's projections, Al1's p orbital along the axis of Vzz holds 0.98 electrons, and the two across it 0.85 each on average; Al2's p orbital along the axis of Vzz holds 0.95 electrons, and the two across it 0.89 each on average; Al3's p orbital along the axis of Vzz holds 0.90 electrons, and the two across it 0.86 each on average. These counts move charge from anions to cations, so they compare only between sites with like neighbours, and to about 0.03 electron. In our tests an imbalance of under 0.2 electron followed the gradient poorly.", "At Hf, Mn1, Mn2, Mn3 and Mn4, a coarser mesh of k-points may change the gradient by up to a quarter, or by 0.04 × 10²¹ V/m² where it is small.", "The gradients are those of the magnetic state, whose order, uneven filling of the orbitals or slight distortion can give a site a gradient or an asymmetry that the structure's symmetry forbids. Where it makes a site's atoms differ, the largest is given. Vzz runs from −6.38 to −5.88 at Mn3 and from +4.57 to +5.17 at Mn4. An NQR line leaves out the hyperfine field of that order, which would split it.", "Where the asymmetry is near 1, Vzz's sign and axis say little.", "The remaining notes are on the crystal's structure and ground state.", "A non-collinear magnetic order, of which none was calculated, is likely to be lower.", "In its magnetic order, a distortion strains the crystal by up to 1.5% and shifts atoms by up to 0.07 Å, which is averaged out in the structure that is given."]}, "run_times": {"this_property": ["r²SCAN single point with electric field gradients, 2 runs (24 atoms, spin-polarised): 2.0 min (280 k-points) and 3.7 min (540 k-points) on 16 vCPUs (AMD EPYC).", "r²SCAN single point (24 atoms, 350 k-points, spin-polarised): 3.6 min on 16 vCPUs (Intel Xeon).", "Together these used 2.5 vCPU-hours."]}}